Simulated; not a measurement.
{"formula": "Zn2SiO4", "space_group": "R-3", "property": "vacancy", "of": {"defect": "Zn vacancy", "site": ["Zn", "18f", 0.0222, 0.2145, 0.4183], "charge": 0}, "method": {"name": "r²SCAN supercell, relaxed in a fixed cell", "program": "dft", "known_error": "In 25 pure metals the vacancy's energy was 0.3 eV from the measured one on average and up to 1.1 eV off, and five vacancies other than O's in compounds with a gap were 0.2 to 1.1 eV too low; no alloy or metallic compound was checked, and of magnetic compounds only two oxides, whose O vacancies were 0.3 and 0.9 eV too high."}, "notes": ["It is in a supercell of 84 atoms that repeats every 10.2 Å.", "In the compound the chemical potential of Zn is at most its element's, and wherever it is lower, the vacancy costs less by as much.", "Only the neutral defect was calculated, though in a crystal with a gap a charged one may cost less.", "An element's sites are numbered in the order in which the structure lists them.", "The remaining notes are on the crystal's structure and ground state.", "The gap in r²SCAN is typically 20 to 30% too narrow, by our tests."], "caution": "Some of these results are doubtful; see the notes after them.", "structure": {"cell": {"a": 13.942, "c": 9.289}, "sites": [["Zn", "18f", 0.0171, 0.2094, 0.0844], ["Zn", "18f", 0.0222, 0.2145, 0.4183], ["Si", "18f", 0.0155, 0.2114, 0.7504], ["O", "18f", 0.0036, 0.3219, 0.7488], ["O", "18f", 0.077, 0.2057, 0.8965], ["O", "18f", 0.082, 0.2079, 0.6068], ["O", "18f", 0.105, 0.2156, 0.25]], "relaxed_in": "r²SCAN", "starting_structure": "a measured one from the Crystallography Open Database"}, "values": {"formation_energy_with_its_atom_put_in_its_element_eV": 7.22, "the_same_with_no_atom_moved_eV": 7.55, "element_as": "hcp Zn (space group P6_3/mmc)", "change_of_net_moment_muB": 2.0}, "ground_state": {"method": "r²SCAN", "program": "dft", "energy_above_hull_meV_per_atom": 0, "magnetic_order": "none"}, "notes_on_the_results": {"notes": ["Of the sites that DFT relaxed, the cheapest is Zn2.", "Relaxing moves the nearest atoms: 4 O by 0.11 Å outwards on average.", "The crystal's gap in r²SCAN is 3.49 eV, and the vacancy leaves 2.0 empty states about 0.2 eV above the valence band. Its filled levels lie up to about 0.2 eV above the valence band.", "Many real oxides, nitrides and halides trap a hole on one or two anions beside a cation's vacancy, and a functional without exact exchange tends to spread it. So such a vacancy's empty levels may lie much deeper in the gap, and nothing here shows that it is a shallow acceptor.", "A learned potential (PET-OMat) gave DFT its first guesses. It also pushed the atoms around this vacancy to look for other minima, and the lowest that it reached in that way led DFT to a higher form. Eight further starting structures for DFT had a new bond between two of the vacancy's anions. Those gave no clearly lower form. Also relaxed: Zn1 from its first guess, 0.08 eV higher (its largest move is O's 0.19 Å); Zn1 from a pushed guess, 0.29 eV higher (its largest move is Zn's 1.66 Å and its shortest new contact is O–Zn at 2.01 Å); Zn2 from a pushed guess, 0.29 eV higher (its largest move is Zn's 1.69 Å and its shortest new contact is O–Zn at 2.07 Å); Zn1 from a starting structure with bonded anions, 0.66 eV higher; Zn2 from a starting structure with bonded anions, 0.89 eV higher."]}, "run_times": {"this_property": ["The learned potential PET-OMat, relaxations of a supercell with a vacancy (83 atoms, 2 defect positions): 2.7 min on 16 vCPUs (AMD EPYC).", "r²SCAN relaxation in a fixed cell, 23 runs (9 k-points): from 36 s (84 atoms, 5 steps) to 2.6 min (83 atoms, spin-polarised, 7 steps) on 16 vCPUs (AMD EPYC), summing to 37 min.", "r²SCAN single point, 50 runs: from 14 s (42 atoms, 54 k-points) to 3.4 min (83 atoms, 3×3×3 k-mesh, spin-polarised) on 16 vCPUs (AMD EPYC), summing to 67 min.", "r²SCAN single point (42 atoms, 18 k-points): 20 s on 4 vCPUs (AMD EPYC).", "Together these used 28 vCPU-hours.", "Its runs, timed or not, include those on the perfect crystal, but not any shared ones behind its element's energy."]}}